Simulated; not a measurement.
{"formula": "K2PbMnI6", "space_group": "R-3", "property": "band gap", "method": {"name": "HSE06, without phonons or spin–orbit coupling, but for the values that name the coupling", "program": "dft", "known_error": "In our tests on 44 magnetic insulators of 3d metals, HSE06 missed the measured gap, mostly an edge of absorption, by 0.7 eV on average, and was usually too wide."}, "notes": ["Whether the gap is direct is judged in the zone of the magnetic cell, which is twice as large as the crystal's primitive cell and folds its bands.", "Excitations within a partly filled d shell can absorb light far below this gap.", "That is with the moments along c, and is only an estimate, since a magnet's band edges may be other states in the two methods.", "The remaining notes are on the crystal's structure and ground state.", "r²SCAN+U+rVV10 can choose the wrong magnetic order, or give one to a crystal that really has none."], "caution": "The crystal's structure or ground state is in some doubt; see the notes after the results.", "structure": {"cell": {"a": 8.39, "c": 20.203}, "sites": [["K", "6c", 0, 0, 0.2833], ["Pb", "3a", 0, 0, 0], ["Mn", "3b", 0, 0, 0.5], ["I", "18f", 0.0207, 0.4127, 0.2476]], "relaxed_in": "r²SCAN+U+rVV10 (U = 1.7 eV on Mn)", "starting_structure": "a calculated one from the Alexandria database"}, "values": {"band_gap_eV": 3.15, "gap_type": "direct", "least_direct_gap_eV": 3.15, "band_gap_with_spin_orbit_eV": 2.72, "sizes_of_the_largest_moments_within_atomic_spheres_μB": {"Mn": 4.62}}, "ground_state": {"method": "r²SCAN+U+rVV10", "program": "dft", "energy_above_hull_meV_per_atom": 49, "band_gap_eV": 2.76, "band_gap_with_spin_orbit_eV": 2.33, "magnetic_order": "antiferromagnetic"}, "notes_on_the_results": {"notes": ["The gap with spin–orbit coupling is HSE06's, less the 0.43 eV that the coupling takes from the gap in r²SCAN+U+rVV10 on this structure.", "The remaining notes are on the crystal's structure and ground state.", "The ground state's band edges weren't searched for again with spin–orbit coupling, so its gap with that may be too wide."]}, "run_times": {"this_property": ["HSE06 single point with band energies (20 atoms, 12 k-points, bands at 9 k-points, spin-polarised): 3.2 min on 32 vCPUs (Intel Xeon).", "PBEsol+U single point (20 atoms, 4 k-points, spin-polarised): 11 s on 4 vCPUs (Intel Xeon).", "HSE06 single point (20 atoms, 12 k-points, spin-polarised): 58 s on 32 vCPUs (Intel Xeon).", "Together these used 2.2 vCPU-hours."]}}